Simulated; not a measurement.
{"formula": "Y3BO6", "space_group": "Cmc2_1", "property": "band gap under pressure", "method": {"name": "r²SCAN, from cells of slightly less and more volume with the shape and atoms relaxed, at 0 K", "program": "dft", "known_error": "In our tests of r²SCAN on nine mostly stiff crystals without moments, the gap's dE/d ln V was on average 1.0 eV from the measured one and its dE/dP 7 meV per GPa, though a soft crystal's error per GPa can be many times that."}, "notes": ["The remaining notes are on the crystal's structure and ground state.", "The gap in r²SCAN is typically 20 to 30% too narrow, by our tests."], "caution": "Some of these results are doubtful; see the notes after them.", "values": {"gap_slope_with_pressure_meV_per_GPa": null, "gap_slope_with_log_volume_eV": null, "least_direct_gap_slope_with_log_volume_eV": 1.01, "hydrostatic_bulk_modulus_GPa": 146}, "structure": {"cell": {"a": 8.702, "b": 10.907, "c": 5.128}, "sites": [["Y", "4a", 0, 0.1056, 0], ["Y", "8b", 0.1909, 0.3914, 0.0447], ["B", "4a", 0, 0.3064, 0.5963], ["O", "4a", 0, 0.2946, 0.3039], ["O", "4a", 0, 0.4368, 0.6981], ["O", "8b", 0.1381, 0.2452, 0.7203], ["O", "8b", 0.1604, 0.0138, 0.2759]], "relaxed_in": "r²SCAN", "starting_structure": "a calculated one from the Alexandria database"}, "ground_state": {"method": "r²SCAN", "program": "dft", "energy_above_hull_meV_per_atom": 76, "band_gap_eV": 4.97, "magnetic_order": "none"}, "notes_on_the_results": {"notes": ["With 2% less and more volume (steps of 0.02 in ln V), and the shape and atoms relaxed, the pressure changes by +3.12 and −2.72 GPa, which is a bulk modulus of 146 GPa. Each 1% of volume changes a by 0.33%, b by 0.45% and c by 0.22%.", "The r²SCAN gap changes by −17 meV when squeezed and by +5 meV when stretched. Those make no single slope, as the bottom of the conduction bands moves to another k-point when stretched. The squeezed side alone gives a dE/d ln V of 0.86 eV and the stretched side 0.24, and neither counts as a result.", "The least direct gap changes by −18 meV when squeezed and by +23 meV when stretched, so its dE/d ln V is 1.01 eV and its dE/dP is −6.9 meV per GPa."]}, "run_times": {"this_property": ["r²SCAN relaxation in a fixed cell, 6 runs (20 atoms, 180 k-points): from 15 s (4 steps) to 29 s (3 steps) on 16 vCPUs, summing to 2.3 min.", "r²SCAN single point with band energies, 2 runs (20 atoms, 48 k-points, bands at 48 k-points): 8 to 11 s each on 16 vCPUs (Intel Xeon).", "r²SCAN single point with band energies (20 atoms, 48 k-points, bands at 32 k-points): 42 s on 4 vCPUs (Intel Xeon).", "Together these used 44 vCPU-minutes."]}}